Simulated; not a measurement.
{"formula": "La4InGa3", "space_group": "R-3m", "property": "optical response and colour of a metal", "method": {"name": "r²SCAN", "program": "dft", "known_error": "In our tests on 21 metals, its reflectance near 633 nm missed the measured one by 4 percentage points in the median, but by 19 to 28 in copper, TiN and AuAl₂, and in an earlier test by 38 in VN."}, "notes": ["The spectrum is that of independent particles, without local fields or spin–orbit coupling. The free electrons' damping isn't calculated, but taken as 0.1 eV. The transitions between bands are smeared by 0.1 eV, and their lifetimes, which would smooth peaks and dips, are left out.", "A reflectance is a flat surface's at normal incidence, and the colour is that of its mirror reflection in daylight. They and ε are means over polarisations. The film is free-standing and has that mean ε, and the sunlight is AM1.5G. The sphere is far smaller than the wavelength, and a value for a range is a mean over photon energy. The dip is the lowest clear local minimum from 390 to 750 nm, and its place is only rough.", "r²SCAN misplaces the f levels of La, so the transitions from or to them are unreliable.", "The lowest plasmon is taken as the first energy at which ε₁ rises through zero with an ε₂ under 2, or under 5 if that zero is sharp. The strongest peak of energy loss can lie far higher. Over 8 eV ε₁ often grazes zero, so the plasmon can be many eV wide, and another zero could have counted. Its energy hasn't been tested against measurement."], "structure": {"cell": {"a": 5.401, "c": 26.459}, "sites": [["La", "6c", 0, 0, 0.1299], ["La", "6c", 0, 0, 0.3798], ["In", "3a", 0, 0, 0], ["Ga", "3b", 0, 0, 0.5], ["Ga", "6c", 0, 0, 0.2535]], "relaxed_in": "r²SCAN", "starting_structure": "a calculated one from the Alexandria database"}, "values": {"unscreened_plasma_energy_of_free_electrons_eV": 3.48, "polarisation_of_plasmon_and_onset": "none, as they are those of the mean ε", "lowest_plasmon_eV": 12.25, "interband_onset_eV": null, "reflectance_percent": {"450 nm": 60, "550 nm": 65, "633 nm": 59, "650 nm": 59}, "permittivity_at_633_nm": {"ε1": -2.2, "ε2": 24}, "dip_in_reflectance": {"wavelength_nm": 650, "reflectance_percent": 58}, "interband_ε2": {"0.5 eV": 11, "0.75 eV": 28, "1 eV": 51, "1.25 eV": 48, "1.5 eV": 40, "2 eV": 25, "3 eV": 10, "5 eV": 6.8}, "plasmonic_quality_−ε1/ε2_at_633_nm": 0.09, "colour_CIELAB": {"L*": 84, "a*": -5, "b*": 2, "C*": 5}, "sunlight_absorbed_by_an_opaque_piece_percent": 38, "daylight_through_a_10_nm_film_percent": 18, "width_of_hyperbolic_range_eV": 0.0, "absorption_of_a_small_sphere_in_water_um2_per_um3": {"400 to 700 nm": 16, "700 to 1350 nm": 3.4}, "mean_interband_ε2_from_800_to_2500_nm": 38}, "ground_state": {"method": "r²SCAN", "program": "dft", "energy_above_hull_meV_per_atom": 64, "magnetic_order": "none"}, "notes_on_the_results": {"notes": ["The mean ε₁ first rises through zero at 0.48 eV, but with an ε₂ of 20 that is too damped to count as a plasmon. The lowest zero that is sharp, or has little loss, is the plasmon at 12.25 eV.", "Up to 8 eV, the mean ε₂ of the transitions between bands has local peaks of 50 at 1.1 eV and 7.0 at 5.8 eV. It is already over 1 at 0.3 eV, the lowest energy that is looked at, so no onset is given. A clear window, in which it stays under 1 just above the plasmon, is looked for only where the plasmon lies under 5 eV.", "Between 0.5 and 5 eV, a small sphere of it in water absorbs with its most prominent peak at 4.36 eV, where its cross-section for each volume is 96 μm² per μm³ and ε is −2.6 + 4.6i. The sphere's plasmon needs ε₁ near −3.5 and a small ε₂."]}, "run_times": {"this_property": ["r²SCAN single point with independent-particle optics (8 atoms, 256 k-points, 159 bands, k·p interpolation between the k-points): 3.4 min on 4 vCPUs (AMD EPYC)."]}}